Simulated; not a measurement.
{"formula": "Ca2Bi", "space_group": "I4/mmm", "property": "electric field gradients and quadrupole couplings", "method": {"name": "r²SCAN+rVV10", "program": "dft", "known_error": "In our tests on 74 crystals, 83 quadrupole couplings of various elements lay typically 10% from the measured ones, and within 25% four times in five, though small ones can be far off."}, "notes": ["The gradients are for atoms at rest. Vzz is the tensor's principal value of largest size. A coupling is the size of eQVzz/h, for the isotope's tabulated quadrupole moment Q (Stone, IAEA, INDC(NDS)-0833, 2021, and for Bi arXiv:2503.19488). A site's number counts its element's sites in the structure's order. The gradients are calculated with harder PAW data than usual, which can change the gradients at elements other than Bi by about a tenth.", "Spin–orbit coupling is left out, which can move the gradients at and beside Bi. In our tests it moved some heavy elements' by next to nothing, and Bi's in Bi₂Se₃ by over half.", "The remaining notes are on the crystal's structure and ground state.", "The ground state's two gaps alone don't show whether spin–orbit coupling has inverted the bands.", "Without spin–orbit coupling, the gap in r²SCAN+rVV10 of a compound of Pb, Bi or Po can be far wider than the real one, as it is in PbTe and Bi₂Te₃."], "structure": {"cell": {"a": 4.813, "c": 16.887}, "sites": [["Ca", "4c", 0, 0.5, 0], ["Ca", "4e", 0, 0, 0.174], ["Bi", "4e", 0, 0, 0.3635]], "relaxed_in": "r²SCAN+rVV10", "starting_structure": "a calculated one from the Materials Project"}, "values": {"sites": {"Ca1": {"Vzz_1e21_V_per_m2": -1.34, "asymmetry": 0.59, "isotope": "43Ca", "quadrupole_coupling_size_MHz": 1.32, "highest_NQR_line_MHz": 0.273}, "Ca2": {"Vzz_1e21_V_per_m2": -1.44, "asymmetry": 0.0, "isotope": "43Ca", "quadrupole_coupling_size_MHz": 1.42, "highest_NQR_line_MHz": 0.304}, "Bi": {"Vzz_1e21_V_per_m2": -8.42, "asymmetry": 0.0, "Vzz_axis": "along c (towards a neighbouring Ca)", "isotope": "209Bi", "quadrupole_coupling_size_MHz": 85.9, "highest_NQR_line_MHz": 14.3}}}, "ground_state": {"method": "r²SCAN+rVV10", "program": "dft", "energy_above_hull_meV_per_atom": 0, "magnetic_order": "none"}, "notes_on_the_results": {"notes": ["By Löwdin's projections, Bi's p orbital along the axis of Vzz holds 1.43 electrons, and the two across it 1.41 each on average. These counts move charge from anions to cations, so they compare only between sites with like neighbours, and to about 0.03 electron. So small an imbalance says little about the gradient."]}, "run_times": {"this_property": ["r²SCAN+rVV10 single point with electric field gradients (6 atoms, 243 k-points, 800 eV cutoff): 17 s on 4 vCPUs (AMD EPYC).", "r²SCAN+rVV10 single point (6 atoms, 243 k-points): 9 s on 4 vCPUs (AMD EPYC).", "Together these used 1.7 vCPU-minutes."]}}